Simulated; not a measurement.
{"formula": "Ag3F4", "space_group": "I-42d", "property": "dielectric response", "method": {"name": "r²SCAN finite displacements for the vibrations and the Born charges, by forces and Berry phases, and HSE06 perturbation theory for the electronic permittivity, at 0 K, in its magnetic order", "program": "dft", "known_error": "In our tests of this method on magnetic insulators in which HSE06 gave a value, most of them with a U, the electronic permittivity was typically 5% from the measured one (12 crystals, whose mean errors reached 10%), and the static one typically 7% (15, many measured at room temperature, whose mean errors reached 21%), but no tested crystal had a moment on a 4d or 5d metal."}, "notes": ["Perturbation theory here doesn't take r²SCAN with spin, so the electronic permittivity is HSE06's, on the same structure.", "The indices and the reflectance, at normal incidence, hold well below the gap and above the vibrations, and the polarisability is by Clausius and Mossotti's relation. A single permittivity is a mean over directions, and the single index and the reflectance follow from the mean electronic permittivity. The principal indices are listed lowest first, and the birefringence is their spread.", "Tensors have x along a and y in the plane of a and b, and a Born tensor is that of the atom at its site's listed position, with a row for each direction of the field. An element's sites are numbered in the structure's order.", "The listed frequencies are harmonic, at Γ and transverse, with each degenerate set given once. Stability away from Γ wasn't calculated.", "The static permittivity is for a cell that keeps its shape, so it leaves out any part from a piezoelectric strain.", "The remaining notes are on the crystal's structure and ground state.", "r²SCAN can choose the wrong magnetic order, or give one to a crystal that really has none."], "caution": "Some of these results are doubtful; see the notes after them.", "values": {"static_permittivity": 13.0, "electronic_permittivity": 4.59, "ionic_permittivity": 8.4, "refractive_index": 2.14, "principal_refractive_indices": [1.84, 2.278, 2.278], "birefringence": 0.438, "reflectance_below_the_gap": 0.132, "electronic_polarisability_Å3_per_formula_unit": 12.3, "static_permittivity_tensor": [[8.68, 0, 0], [0, 8.68, 0], [0, 0, 21.6]], "electronic_permittivity_tensor": [[5.19, 0, 0], [0, 5.19, 0], [0, 0, 3.39]], "born_charges_e": [{"site": "Ag1", "mean": 2.41, "tensor": [[2.73, 0.04, 0], [-0.04, 2.73, 0], [0, 0, 1.78]]}, {"site": "Ag2", "mean": 1.08, "tensor": [[0.59, 0, 0], [0, 1.22, 0.35], [0, 0.23, 1.43]]}, {"site": "F", "mean": -1.14, "tensor": [[-0.93, 0.16, 0.32], [-0.69, -1.34, 0.1], [0.12, 0.23, -1.16]]}], "infrared_active_frequencies_cm-1": [42, 53, 57, 91, 96, 112, 121, 142, 162, 186, 210, 238, 294, 332, 345], "permittivity_that_each_adds": [0.0, 0.95, 0.03, 0.01, 4.51, 0.0, 0.24, 0.05, 0.35, 0.32, 0.01, 1.33, 0.06, 0.06, 0.48], "other_optical_frequencies_cm-1": [60, 60, 62, 85, 89, 128, 176, 192, 193, 203, 250, 305, 311, 337], "highest_polar_longitudinal_frequency_cm-1": 380}, "structure": {"cell": {"a": 6.901, "c": 7.927}, "sites": [["Ag", "4a", 0, 0, 0], ["Ag", "8d", 0.4206, 0.25, 0.125], ["F", "16e", 0.0574, 0.1974, 0.2948]], "relaxed_in": "r²SCAN", "starting_structure": "a guess, made by putting other elements into another crystal's structure, and relaxing or resizing it with learned potentials"}, "ground_state": {"method": "r²SCAN", "program": "dft", "energy_above_hull_meV_per_atom": 0, "magnetic_order": "ferromagnetic"}, "notes_on_the_results": {"notes": ["Of the 8.40 that the ions add to the mean permittivity, 4.51 comes from the vibration at 96 cm⁻¹ (kinetic energy 58% F and 42% Ag), 1.33 from that at 238 cm⁻¹ (91% F) and 0.95 from that at 53 cm⁻¹ (92% Ag). The polar vibrations' mean frequency, weighted by what each adds and taken over inverse squares, is 96 cm⁻¹.", "The lowest optical vibration's kinetic energy is 77% Ag and 23% F, and the highest one's 78% F and 22% Ag.", "Where the gap without exact exchange is narrow or closed, as it is here, HSE06's electronic permittivity can be far off.", "For comparison, the crystal was relaxed again and calculated wholly in PBEsol, with a U of 5 eV on Ag. Its volume there is 0.2% smaller. Its gap on the k-mesh is then 0.97 eV. That gives a mean electronic permittivity of 4.78 and a static one of 14.8, with the lowest vibration at 42 cm⁻¹. That relaxation, and any run in PBEsol with phonons or Berry phases, count in this record's times, but not in its values.", "The remaining notes are on the crystal's structure and ground state.", "Learned potentials relaxed some other structures of this formula and put them higher, and DFT didn't calculate them, so one may still be lower.", "Without a U, the gap in r²SCAN of a compound with moments on an open d shell can be several times too narrow."]}, "run_times": {"this_property": ["r²SCAN finite-difference Γ-point phonons with their ground state (14 atoms, 192 k-points, spin-polarised): 7.3 min on 16 vCPUs (Intel Xeon).", "r²SCAN single point with Berry-phase polarisation (14 atoms, 6×6×6 k-mesh, spin-polarised): 46 s on 4 vCPUs (Intel Xeon).", "r²SCAN single point with Berry-phase polarisation, 11 runs (14 atoms, 6×6×6 k-mesh, spin-polarised): 28 to 85 s each on 16 vCPUs (Intel Xeon), summing to 10 min.", "HSE06 single point (14 atoms, 75 k-points, spin-polarised): 2.4 min on 16 vCPUs (Intel Xeon).", "HSE06 DFPT permittivity and Born charges with their ground state (14 atoms, 75 k-points, further k-points of its own for the field's response, spin-polarised): 8.5 min on 32 vCPUs (Intel Xeon).", "PBEsol+U single point, 6 runs (14 atoms, spin-polarised): from 9 s (3×3×3 k-mesh, light settings) to 51 s (6×6×6 k-mesh) on 4 vCPUs (Intel Xeon), summing to 2.5 min.", "PBEsol+U search for the lowest filling of the orbitals, 2 runs (14 atoms, 16 k-points, spin-polarised, light settings): 10 to 39 s each on 4 vCPUs (Intel Xeon).", "PBEsol+U relaxation (14 atoms, 5×5×5 k-mesh, spin-polarised, 8 steps): 15 s on 16 vCPUs (Intel Xeon).", "PBEsol+U single point with band energies (14 atoms, 192 k-points, bands at 68 k-points, spin-polarised): 27 s on 16 vCPUs (Intel Xeon).", "PBEsol+U single point with band energies, 2 runs (14 atoms, 192 k-points, spin-polarised): 36 s (bands at 11 k-points) and 38 s (bands at 15 k-points) on 4 vCPUs (Intel Xeon).", "PBEsol+U DFPT Γ-point phonons, permittivity and Born charges with their ground state (14 atoms, 5×5×5 k-mesh, further k-points of its own for the field's response, spin-polarised): 3.4 min on 16 vCPUs (Intel Xeon).", "Together these used 11 vCPU-hours."]}}